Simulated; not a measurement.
{"formula": "Mg2HgZnSe4", "space_group": "I-42m", "property": "band gap under pressure", "method": {"name": "r²SCAN+rVV10, from cells of slightly less and more volume with the shape and atoms relaxed, at 0 K", "program": "dft", "known_error": "In our tests of r²SCAN on nine mostly stiff crystals without moments, the gap's dE/d ln V was on average 1.0 eV from the measured one and its dE/dP 7 meV per GPa, though a soft crystal's error per GPa can be many times that."}, "notes": ["The slopes leave out spin–orbit coupling, which can change them.", "The remaining notes are on the crystal's structure and ground state.", "The gap in r²SCAN+rVV10 is typically 20 to 30% too narrow, by our tests.", "With spin–orbit coupling a gap in r²SCAN+rVV10 is usually too narrow, so it needn't be nearer the real one than the gap without."], "structure": {"cell": {"a": 5.936, "c": 11.681}, "sites": [["Mg", "4d", 0, 0.5, 0.25], ["Hg", "2a", 0, 0, 0], ["Zn", "2b", 0, 0, 0.5], ["Se", "8i", 0.2338, 0.2338, 0.3747]], "relaxed_in": "r²SCAN+rVV10", "starting_structure": "a calculated one from the Alexandria database"}, "values": {"gap_slope_with_pressure_meV_per_GPa": 55.5, "gap_slope_with_log_volume_eV": -3.05, "least_direct_gap_slope_with_log_volume_eV": -3.05, "hydrostatic_bulk_modulus_GPa": 55.0}, "ground_state": {"method": "r²SCAN+rVV10", "program": "dft", "energy_above_hull_meV_per_atom": 29, "band_gap_eV": 1.62, "band_gap_with_spin_orbit_eV": 1.51, "magnetic_order": "none"}, "notes_on_the_results": {"notes": ["With 2% less and more volume (steps of 0.02 in ln V), and the shape and atoms relaxed, the pressure changes by +1.15 and −1.05 GPa, which is a bulk modulus of 55.0 GPa. Each 1% of volume changes a by 0.31% and c by 0.37%.", "The r²SCAN+rVV10 gap changes by +61 meV when squeezed and by −61 meV when stretched, so dE/d ln V is −3.05 eV and dE/dP is 55.5 meV per GPa.", "The gap stays direct, so the least direct gap has nearly the same slope."]}, "run_times": {"this_property": ["r²SCAN+rVV10 relaxation in a fixed cell, 5 runs (8 atoms, 200 k-points): from 7 s (1 step) to 10 s (3 steps) on 16 vCPUs (AMD EPYC), summing to 42 s.", "r²SCAN+rVV10 single point with band energies, 3 runs (8 atoms, 75 k-points, bands at 37 k-points): 14 to 15 s each on 4 vCPUs (AMD EPYC), summing to 43 s.", "Together these used 14 vCPU-minutes."]}}